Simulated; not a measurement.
{"formula": "Ca2PtPuO6", "space_group": "C2/m", "property": "Bader charges", "method": {"name": "r²SCAN+U (U = 1 eV on Pu), with Bader's analysis of the density", "program": "our DFT code", "known_error": "In our tests on over 100 crystals, our DFT code's and VASP's mean charges of an element differed by 0.01 e in the median, and by about 0.3 e at most, in perchlorates, where our DFT code's match a calculation with all the electrons."}, "notes": ["Sites are numbered by element in the order of the structure's list, and are given only where an element's atoms differ by 0.05 e or more.", "A Bader charge is not an oxidation state: in a salt it's usually smaller, and in an alloy it also counts how the atoms share the space.", "Our own script averages the atoms' charges, and gives any maximum of the density on a bond between two like atoms of a non-metal or metalloid to those atoms.", "The values leave out spin–orbit coupling.", "The remaining notes are on the crystal's structure and ground state.", "The ground state's two gaps alone don't show whether spin–orbit coupling has inverted the bands.", "With spin–orbit coupling a gap in r²SCAN+U is usually too narrow, unless the bands are inverted, so it needn't be nearer the real one than the gap without.", "r²SCAN+U can choose the wrong magnetic order, or give one to a crystal that really has none."], "caution": "The crystal's structure or ground state is in some doubt; see the notes after the results.", "values": {"mean_charges_e": {"Ca": 1.61, "Pt": 0.92, "Pu": 2.61, "O": -1.12}, "charges_of_unlike_sites_e": {"O1": -1.07, "O2": -1.15}, "mean_basin_volumes_Å3": {"Ca": 12.3, "Pt": 20.5, "Pu": 14.3, "O": 13.6}}, "structure": {"cell": {"a": 10.956, "b": 5.578, "c": 5.083, "beta": 114.62}, "sites": [["Ca", "4i", 0.2392, 0, 0.6947], ["Pt", "2a", 0, 0, 0], ["Pu", "2d", 0, 0.5, 0.5], ["O", "4i", 0.3276, 0, 0.1868], ["O", "8j", 0.0909, 0.2397, 0.3142]], "relaxed_in": "r²SCAN+U (U = 1 eV on Pu)", "starting_structure": "a calculated one from the Alexandria database"}, "ground_state": {"method": "r²SCAN+U", "program": "our DFT code", "energy_above_hull_meV_per_atom": 124, "magnetic_order": "ferromagnetic", "kind_of_order_is_decided_in_this_method": false}, "notes_on_the_results": {"notes": ["The remaining notes are on the crystal's structure and ground state.", "The ground state's moments on plutonium are the spins alone, without the orbital moments that spin–orbit coupling brings. The real moments on plutonium, and their order, may be quite different, or they may vanish.", "The magnetic order is undecided, since the lowest states are too close to rank with confidence.", "The gap depends on the order: in r²SCAN+U and on the same k-points, another state, with opposed spins and no net moment, has a gap that is 0.34 eV wider."]}, "run_times": {"this_property": ["Our DFT code, r²SCAN+U single point with Bader charges (10 atoms, 294 k-points, spin-polarised): 36 s on 16 vCPUs (Intel Xeon)."]}}